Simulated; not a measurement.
{"material": "amorphous SiO₂/largely crystalline HfO₂ with an oxide layer of 50% Pr and 50% Zr", "family": "dipole layers between amorphous silica and largely crystalline hafnia", "design": {"dopant": "Zr", "codopant": "Pr", "share": 50}, "added_cations_1e14_per_cm2": {"Pr": 3.63, "Zr": 3.63}, "method": "Learned potentials made this structure. NEP89 quenched the two films, and PET-MAD relaxed them, and then, with every mass set to 25 u, melted the middle of the stack at 5000 K, held it at 3200 K for 4.5 ps, cooled it to 1400 K in 9 ps and then to 100 K, and relaxed it. r²SCAN in our DFT code at 500 eV (PAW, Γ point, dipole correction) then relaxed it for up to 12 steps, towards 0.12 eV/Å. Atoms tagged 0 stayed where the potentials put them, and those tagged 2 moved as one body. The undoped stacks' and crystalline oxides' values were calculated beforehand in our DFT code, with the same PAW files. A threshold shift is the vacuum step of a blank, which is the same stack with a layer of HfO₂, less this stack's. The learned potential is poor for open 4f shells, so it melted La in place of Pr, and only the DFT relaxation tells the two apart. There Pr is trivalent, with its 4f electrons held in the core, so their levels are left out of the gap.", "check_against_measurements": "This method missed its check: for six elements, differences between mean shifts were 0.32 V off, where 0.25 was allowed and predicting no change gives 0.44. That supports a large change's direction, and not its size. The other quantities are unchecked. No measured shift was compared for Pr. No measured shift was compared for Zr.", "limits": "There is no silicon channel, gate metal or fixed charge, and the layer was put at the interface by hand. The potentials have no explicit long-range electrostatics. PET-MAD's energies favour large dipoles more than r²SCAN's do, so it probably exaggerates differences between layers. The slab's free faces can set its gap. The melt's height is fixed by an assumed volume for each oxide, which the added thickness mostly repeats.", "note": "This is one small glass. Its step scatters from glass to glass by 0.6 to 1.2 V, depending on the layer, so only the mean of many is a prediction. A state's shares are as our DFT code divides it among the atoms, and another division would give other shares.", "caution": "Some of these results are doubtful; see the notes after them.", "zero_of_the_shifts": "The blank only adds HfO₂ to HfO₂, which should shift nothing, yet its vacuum step lies 0.26 ± 0.05 V from that of the stack with no layer, for an unknown cause. So the zero of these shifts is unsure by about that much, and those from the blank were mostly more negative than the measured ones.", "threshold_shift_of_all_cells_V": {"mean": -0.477, "standard_error": 0.066, "cells": 127, "mean_from_the_stack_with_no_layer": -0.214}, "r2SCAN": {"vacuum_step_hafnia_less_silica_eV": -2.223, "slab_gap_eV": 3.852, "highest_filled_state_shares": {"Si": 0.03, "O": 0.96, "Hf": 0.0, "Zr": 0.0, "Pr": 0.01}, "lowest_empty_state_shares": {"Si": 0.0, "O": 0.39, "Hf": 0.61, "Zr": 0.0, "Pr": 0.0}, "threshold_shift_V": 0.804, "largest_force_left_eV_per_angstrom": 0.078, "dopants": {"Pr": {"effective_coordination_number": 5.47, "oxygen_bond_angstrom": 2.417, "share_of_its_oxygens_on_Si": 0.55, "share_of_its_oxygens_on_Hf": 0.36}, "Zr": {"effective_coordination_number": 5.07, "oxygen_bond_angstrom": 2.062, "share_of_its_oxygens_on_Si": 0.38, "share_of_its_oxygens_on_Hf": 0.43}}, "Si_O_Si_bridges": 41, "oxygens_on_one_Si": 14, "O_O_bonds": 0}, "structure_from_the_learned_potentials": {"cell_angstrom": [10.5, 10.5, 29.0], "elements": "Si O O Si Si Si Si O O Si Si O Si O O O O O O Si O O Si O O O O Si O Si O Si O O O O O O Si O O O Si O Si O Si Si O Si O Si Si O O Si O O O O O O O Si O Si O O O O O O O O O Hf Hf Hf O O O Hf O Hf O Hf O Hf Hf Hf O O O Hf O O Hf Hf O O Hf Hf O O O Hf O O Hf O O Hf O O O O O Hf Hf O O Hf O O Hf O O Hf Hf O O O O O O O O O O O Hf O O O O O Zr O O O Pr O O Pr Zr O O O O O Pr O Zr Pr O Zr", "tags": "0001100000110101011101100110010111110111010011111000110111100100101010101212122222122221221121121121212111221112112121221122122221112112112111221111111111111111111111", "positions_angstrom": [[0.76, 0.581, 5.763], [4.452, 4.374, 7.929], [8.65, 3.185, 6.652], [4.815, 5.841, 15.172], [9.789, 5.15, 10.223], [4.683, 7.5, 6.462], [5.706, 1.906, 5.856], [0.191, 9.733, 6.47], [2.17, 0.05, 5.111], [8.631, 1.666, 6.063], [7.146, 6.661, 10.602], [4.516, 7.902, 10.357], [9.533, 9.768, 7.612], [4.141, 7.37, 15.274], [4.379, 6.017, 5.85], [9.969, 4.003, 11.335], [1.183, 1.844, 6.688], [1.169, 0.244, 11.393], [8.668, 6.184, 10.786], [8.925, 0.734, 13.098], [5.341, 3.475, 5.591], [5.605, 10.048, 9.284], [6.52, 4.896, 12.907], [3.704, 10.429, 7.366], [3.813, 7.754, 7.818], [3.734, 1.802, 12.207], [0.502, 6.141, 9.924], [9.352, 4.511, 7.256], [2.787, 3.875, 5.952], [9.477, 3.91, 12.87], [4.206, 8.718, 5.472], [2.556, 7.853, 15.491], [10.13, 10.045, 9.114], [8.121, 4.767, 13.106], [7.38, 0.385, 13.444], [5.848, 5.488, 16.34], [7.197, 1.58, 5.313], [6.872, 8.206, 11.122], [3.277, 4.324, 9.059], [5.892, 2.085, 11.001], [8.646, 0.603, 7.306], [6.274, 5.554, 11.418], [1.56, 3.396, 6.9], [2.054, 3.38, 8.445], [3.381, 7.428, 9.316], [0.088, 4.611, 13.79], [1.045, 7.403, 10.776], [4.317, 2.259, 10.756], [2.031, 8.198, 9.758], [7.62, 7.162, 7.611], [9.89, 1.242, 5.07], [4.726, 0.668, 8.396], [5.532, 9.14, 10.657], [3.774, 3.746, 10.464], [8.622, 8.436, 7.608], [10.38, 10.086, 10.731], [6.933, 6.711, 9.006], [3.808, 1.404, 9.479], [2.259, 8.453, 16.963], [9.582, 4.357, 8.852], [0.354, 4.46, 6.621], [10.336, 8.472, 11.16], [4.675, 0.869, 5.136], [4.265, 4.461, 6.305], [9.112, 0.212, 11.573], [3.661, 10.243, 5.74], [3.018, 5.868, 9.405], [8.454, 5.859, 7.027], [1.559, 6.939, 12.201], [5.608, 1.663, 7.473], [9.231, 2.339, 13.234], [6.298, 7.531, 6.724], [2.148, 8.978, 14.401], [6.46, 1.637, 23.928], [10.037, 8.512, 20.179], [5.022, 1.636, 22.402], [9.288, 0.103, 16.354], [10.278, 5.131, 22.398], [6.134, 10.385, 22.115], [8.905, 5.13, 23.866], [3.608, 6.891, 21.923], [10.272, 1.635, 22.399], [2.626, 1.316, 18.825], [5.02, 8.637, 22.408], [3.606, 10.389, 21.92], [7.608, 10.384, 23.5], [8.867, 3.376, 21.915], [3.556, 7.122, 19.816], [7.61, 6.883, 23.5], [7.611, 3.38, 23.498], [0.698, 4.279, 16.741], [1.564, 6.59, 15.218], [3.649, 8.641, 23.88], [0.574, 5.076, 18.575], [7.254, 5.126, 19.998], [8.86, 6.886, 21.915], [3.762, 10.388, 19.739], [8.736, 10.374, 19.744], [1.208, 8.636, 23.927], [9.916, 5.214, 20.284], [2.358, 6.886, 23.504], [8.246, 3.35, 19.895], [6.143, 3.384, 22.107], [10.443, 10.326, 18.312], [7.958, 1.711, 15.928], [3.635, 3.22, 19.728], [0.894, 3.383, 22.107], [6.466, 5.132, 23.928], [0.712, 1.809, 18.584], [7.86, 10.243, 17.828], [4.652, 3.52, 18.066], [2.359, 3.383, 23.501], [4.858, 8.683, 20.286], [1.898, 6.5, 18.897], [0.887, 6.885, 22.114], [4.461, 5.144, 20.124], [0.885, 10.386, 22.114], [8.601, 6.884, 19.83], [2.355, 10.387, 23.504], [8.901, 8.635, 23.87], [4.859, 7.045, 18.321], [6.235, 8.665, 18.246], [3.65, 1.636, 23.876], [3.616, 3.382, 21.919], [5.914, 5.173, 18.326], [6.135, 6.886, 22.116], [1.214, 5.133, 23.927], [10.272, 8.636, 22.4], [5.026, 5.133, 22.403], [9.906, 6.78, 18.166], [7.311, 3.576, 17.869], [2.35, 8.908, 19.61], [8.857, 10.386, 21.913], [1.708, 3.595, 19.357], [4.718, 1.637, 20.329], [6.461, 8.635, 23.93], [10.172, 1.505, 20.264], [7.502, 8.69, 19.876], [1.208, 1.639, 23.929], [9.885, 8.604, 16.397], [0.785, 8.393, 18.299], [4.979, 10.258, 18.122], [3.654, 5.134, 23.872], [8.9, 1.63, 23.873], [3.68, 4.749, 15.009], [8.724, 5.216, 15.949], [5.695, 1.523, 12.991], [7.384, 6.812, 18.134], [7.569, 1.526, 19.891], [5.941, 3.485, 13.393], [2.162, 0.652, 13.444], [1.876, 2.469, 14.669], [4.963, 0.834, 14.768], [5.763, 1.628, 16.805], [8.378, 7.143, 16.27], [9.718, 3.37, 18.515], [10.42, 1.714, 16.694], [8.262, 7.633, 14.302], [9.825, 10.462, 14.246], [5.79, 6.064, 13.841], [6.232, 8.688, 13.958], [5.213, 9.912, 12.04], [8.962, 3.386, 16.565], [0.085, 7.77, 13.688], [6.709, 8.481, 16.27], [1.698, 4.346, 14.983]]}, "structure_after_r2SCAN": {"cell_angstrom": [10.5, 10.5, 29.0], "elements": "Si O O Si Si Si Si O O Si Si O Si O O O O O O Si O O Si O O O O Si O Si O Si O O O O O O Si O O O Si O Si O Si Si O Si O Si Si O O Si O O O O O O O Si O Si O O O O O O O O O Hf Hf Hf O O O Hf O Hf O Hf O Hf Hf Hf O O O Hf O O Hf Hf O O Hf Hf O O O Hf O O Hf O O Hf O O O O O Hf Hf O O Hf O O Hf O O Hf Hf O O O O O O O O O O O Hf O O O O O Zr O O O Pr O O Pr Zr O O O O O Pr O Zr Pr O Zr", "tags": "0001100000110101011101100110010111110111010011111000110111100100101010101212122222122221221121121121212111221112112121221122122221112112112111221111111111111111111111", "positions_angstrom": [[0.76, 0.581, 5.763], [4.452, 4.374, 7.929], [8.65, 3.185, 6.652], [4.75, 5.938, 15.074], [9.769, 5.187, 10.198], [4.683, 7.5, 6.462], [5.706, 1.906, 5.856], [0.191, 9.733, 6.47], [2.17, 0.05, 5.111], [8.631, 1.666, 6.063], [7.111, 6.674, 10.588], [4.496, 7.916, 10.358], [9.533, 9.768, 7.612], [4.12, 7.488, 15.201], [4.379, 6.017, 5.85], [9.981, 4.052, 11.322], [1.183, 1.844, 6.688], [1.195, 0.291, 11.34], [8.629, 6.192, 10.784], [8.937, 0.802, 13.026], [5.341, 3.475, 5.591], [5.608, 10.053, 9.286], [6.415, 4.942, 12.849], [3.704, 10.429, 7.366], [3.813, 7.754, 7.818], [3.77, 1.806, 12.202], [0.44, 6.22, 9.875], [9.352, 4.511, 7.256], [2.787, 3.875, 5.952], [9.401, 3.99, 12.823], [4.206, 8.718, 5.472], [2.54, 7.986, 15.436], [10.155, 10.05, 9.093], [8.005, 4.766, 13.018], [7.414, 0.394, 13.382], [5.714, 5.486, 16.266], [7.197, 1.58, 5.313], [6.845, 8.212, 11.146], [3.274, 4.33, 9.054], [5.927, 2.119, 11.02], [8.646, 0.603, 7.306], [6.186, 5.576, 11.355], [1.56, 3.396, 6.9], [2.054, 3.38, 8.445], [3.366, 7.431, 9.312], [-0.083, 4.785, 13.775], [1.025, 7.431, 10.769], [4.354, 2.283, 10.752], [2.027, 8.217, 9.763], [7.62, 7.162, 7.611], [9.89, 1.242, 5.07], [4.726, 0.668, 8.396], [5.511, 9.152, 10.656], [3.79, 3.76, 10.462], [8.622, 8.436, 7.608], [10.398, 10.138, 10.695], [6.913, 6.74, 8.999], [3.832, 1.413, 9.492], [2.268, 8.574, 16.921], [9.582, 4.357, 8.852], [0.354, 4.46, 6.621], [10.345, 8.54, 11.182], [4.675, 0.869, 5.136], [4.265, 4.461, 6.305], [9.138, 0.326, 11.493], [3.661, 10.243, 5.74], [2.991, 5.873, 9.407], [8.454, 5.859, 7.027], [1.516, 6.928, 12.188], [5.608, 1.663, 7.473], [9.194, 2.413, 13.216], [6.298, 7.531, 6.724], [2.135, 9.128, 14.364], [6.395, 1.572, 23.832], [9.997, 8.455, 20.096], [4.957, 1.57, 22.306], [9.33, 0.117, 16.263], [10.212, 5.066, 22.302], [6.069, 10.319, 22.019], [8.84, 5.064, 23.77], [3.543, 6.826, 21.827], [10.207, 1.57, 22.303], [2.582, 1.259, 18.814], [4.954, 8.572, 22.312], [3.541, 10.324, 21.824], [7.542, 10.319, 23.404], [8.801, 3.31, 21.819], [3.507, 7.055, 19.72], [7.545, 6.818, 23.404], [7.546, 3.315, 23.402], [0.595, 4.36, 16.581], [1.514, 6.75, 15.176], [3.584, 8.576, 23.784], [0.541, 5.057, 18.446], [7.228, 5.074, 19.911], [8.795, 6.82, 21.82], [3.727, 10.314, 19.652], [8.681, 10.346, 19.626], [1.143, 8.571, 23.831], [9.887, 5.151, 20.173], [2.292, 6.82, 23.409], [8.252, 3.316, 19.766], [6.078, 3.318, 22.011], [10.394, 10.301, 18.255], [8.04, 1.703, 15.821], [3.614, 3.14, 19.624], [0.828, 3.318, 22.011], [6.401, 5.066, 23.832], [0.691, 1.778, 18.51], [7.825, 10.286, 17.701], [4.694, 3.391, 18.002], [2.294, 3.318, 23.405], [4.816, 8.603, 20.207], [1.872, 6.478, 18.736], [0.821, 6.82, 22.018], [4.419, 5.074, 20.023], [0.819, 10.321, 22.018], [8.562, 6.834, 19.722], [2.29, 10.321, 23.408], [8.836, 8.57, 23.774], [4.81, 6.985, 18.24], [6.173, 8.569, 18.148], [3.585, 1.571, 23.78], [3.55, 3.317, 21.823], [5.891, 5.1, 18.214], [6.07, 6.821, 22.02], [1.148, 5.068, 23.831], [10.206, 8.571, 22.304], [4.961, 5.068, 22.307], [9.864, 6.759, 18.058], [7.328, 3.552, 17.76], [2.308, 8.841, 19.559], [8.792, 10.321, 21.817], [1.713, 3.579, 19.177], [4.691, 1.557, 20.248], [6.396, 8.569, 23.834], [10.105, 1.499, 20.178], [7.475, 8.656, 19.743], [1.143, 1.574, 23.833], [9.899, 8.613, 16.308], [0.759, 8.365, 18.208], [4.957, 10.187, 18.062], [3.589, 5.069, 23.776], [8.835, 1.565, 23.777], [3.588, 4.898, 14.824], [8.573, 5.21, 15.863], [5.709, 1.572, 13.016], [7.346, 6.751, 18.041], [7.528, 1.503, 19.763], [5.798, 3.563, 13.375], [2.118, 0.75, 13.365], [1.713, 2.65, 14.467], [5.083, 0.807, 14.793], [5.934, 1.521, 16.883], [8.366, 7.147, 16.167], [9.721, 3.334, 18.378], [10.513, 1.68, 16.602], [8.293, 7.687, 14.234], [9.892, 10.519, 14.13], [5.772, 6.173, 13.78], [6.226, 8.733, 13.878], [5.199, 9.936, 12.036], [9.007, 3.408, 16.408], [0.08, 7.95, 13.646], [6.688, 8.444, 16.202], [1.618, 4.512, 14.814]]}, "notes_on_the_results": {"known_limit": "Where our DFT code holds a lanthanide's 4f shell in the core, it uses pslibrary's PAW files with an added f projector. That projector was set by agreement with VASP, so a repeat in VASP isn't wholly independent. "}, "run_times": ["melt and quench of 2 cells with the learned potential PET-MAD, 64 runs (166 atoms): 2,256 to 5,454 s each on 4 vCPUs (AMD EPYC, Intel Xeon).", "r²SCAN relaxation in our DFT code, 128 runs (166 atoms): 138 to 1,035 s each on 16 vCPUs (AMD EPYC, Intel Xeon).", "HSE06 single point in our DFT code, 4 runs (166 atoms): 427 to 1,024 s each on 16 vCPUs (AMD EPYC, Intel Xeon)."]}